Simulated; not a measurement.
{"formula": "CaGaF5", "space_group": "C2/c", "property": "elastic stiffness", "method": {"name": "r²SCAN, from the stresses under strains of about 1% with the atoms relaxed, at 0 K", "program": "dft", "known_error": "In our tests of r²SCAN on semiconductors and insulators without moments, the bulk modulus was typically 6% from the measured one (167 crystals), and the shear modulus 4%, mostly too high (57)."}, "notes": ["The constants are the independent ones, in Voigt's notation, with x along a and y in the plane of a and b.", "The first three moduli are a polycrystal's, as Hill's means of Reuss's and Voigt's bounds, and they give the sound speeds and the Debye temperature. The hydrostatic bulk modulus is a single crystal's, in the limit of zero pressure. The minimum conductivity is Cahill's estimate of what vibrations alone would carry in the same solid fully disordered, at high temperature, and isn't the crystal's.", "An elastically stable crystal can still have unstable vibrations.", "The remaining notes are on the crystal's structure and ground state.", "The gap of a halide in r²SCAN is typically 25 to 35% too narrow, by our tests."], "caution": "Some of these results are doubtful; see the notes after them.", "structure": {"cell": {"a": 8.915, "b": 6.408, "c": 7.56, "beta": 115.21}, "sites": [["Ca", "4e", 0, 0.4552, 0.25], ["Ga", "4a", 0, 0, 0], ["F", "4e", 0, 0.0739, 0.25], ["F", "8f", 0.0126, 0.2924, 0.9714], ["F", "8f", 0.2271, 0.0206, 0.6173]], "relaxed_in": "r²SCAN", "starting_structure": "a calculated one from the Open Quantum Materials Database"}, "values": {"bulk_modulus_GPa": 83.0, "shear_modulus_GPa": 35.4, "young_modulus_GPa": 92.9, "poisson_ratio": 0.31, "elastically_stable": true, "elastic_constants_GPa": {"C11": 192, "C12": 24.8, "C13": 62.8, "C22": 148, "C23": 55.9, "C33": 124, "C44": 40.8, "C55": 61.1, "C66": 20.2, "C15": 58.8, "C25": -20.1, "C35": -22.6, "C46": -12.6}, "density_g_per_cm3": 3.48, "hydrostatic_bulk_modulus_GPa": 82.4, "bulk_modulus_bounds_GPa": [82.4, 83.5], "shear_modulus_bounds_GPa": [25.0, 45.8], "universal_anisotropy_index": 4.2, "bulk_over_shear_modulus": 2.34, "young_moduli_along_x_y_z_GPa": [72.8, 120, 59.6], "linear_compressibilities_along_x_y_z_per_TPa": [3.14, 4.56, 4.43], "longitudinal_sound_speed_km_per_s": 6.11, "transverse_sound_speed_km_per_s": 3.19, "mean_sound_speed_km_per_s": 3.57, "debye_temperature_K": 441, "minimum_lattice_thermal_conductivity_W_per_m_K": 1.2}, "ground_state": {"method": "r²SCAN", "program": "dft", "energy_above_hull_meV_per_atom": 0, "magnetic_order": "none"}, "notes_on_the_results": {"notes": ["The crystal is so anisotropic that its polycrystal's shear modulus, and what follows from that, is only a rough guide.", "The remaining notes are on the crystal's structure and ground state.", "The crystal's relaxation moved far from the starting structure."]}, "run_times": {"this_property": ["r²SCAN relaxation in a fixed cell for the elastic constants, 9 runs (14 atoms, 100 k-points): from 7 s (4 steps) to 33 s (6 steps) on 16 vCPUs, summing to 2.1 min."]}}